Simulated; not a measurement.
{"formula": "Cu3Si", "space_group": "C2/m", "property": "plasma frequency and Fermi velocity", "method": {"name": "r²SCAN", "program": "The DFT code and BoltzTraP2 26.3.1", "known_error": "In our tests on 28 metals, its plasma frequencies missed the measured ones by 13% in the median and were mostly too high, most of all in the magnets Fe and FeSn, at 1.7 and 2.6 times the measured."}, "notes": ["BoltzTraP2 interpolated the bands from 1171 irreducible k-points. The sums over the Fermi surface are at 300 K, without spin–orbit coupling. The plasma frequency is Drude's, unscreened. All electrons are taken to have one mean free path λ, which isn't calculated. Correlations that make electrons heavier are left out."], "caution": "The crystal's structure or ground state is in some doubt; see the notes after the results.", "structure": {"cell": {"a": 8.354, "b": 2.612, "c": 4.361, "beta": 101.47}, "sites": [["Cu", "2a", 0, 0, 0], ["Cu", "4i", 0.2438, 0, 0.7443], ["Si", "2d", 0, 0.5, 0.5]], "relaxed_in": "r²SCAN", "starting_structure": "a calculated one from the Alexandria database"}, "values": {"plasma_frequency_eV": 7.36, "rms_fermi_velocity_1e5_m_per_s": 10.1, "resistivity_times_mean_free_path_1e-16_ohm_m2": 9.52, "lowest_plasma_frequency_eV": 6.71, "highest_plasma_frequency_eV": 7.66, "resistivity_times_mean_free_path_along_best_axis_1e-16_ohm_m2": 8.67, "resistivity_times_mean_free_path_along_worst_axis_1e-16_ohm_m2": 10.9}, "ground_state": {"method": "r²SCAN", "program": "dft", "energy_above_hull_meV_per_atom": 75, "magnetic_order": "none"}, "notes_on_the_results": {"notes": ["The plasma frequency is 6.71 eV at 10° from a and 7.66 across that direction, with a root mean square of 7.36. On their own k-mesh, these sums have 0.24 states per eV and atom at the Fermi level.", "The resistivity times λ is 8.67 × 10⁻¹⁶ Ω m² along b, 9.29 at 3° from the normal to the ab plane and 10.9 at 3° from a, with a harmonic mean of 9.52.", "The remaining notes are on the crystal's structure and ground state.", "Another structure of this formula, one built by analogy in space group Pmmn, lies 62 meV per atom below the crystal."]}, "run_times": {"this_property": ["r²SCAN single point with band energies, 2 runs (4 atoms, 972 k-points): 14 s (bands at 457 k-points) and 14 s (bands at 320 k-points) on 4 vCPUs (AMD EPYC).", "r²SCAN single point with band energies (4 atoms, 972 k-points, bands at 1,171 k-points): 11 s on 16 vCPUs (AMD EPYC).", "BoltzTraP2, band interpolation and Boltzmann transport, 2 runs (4 atoms, 4 bands): 8 s (457 irreducible k-points) and 12 s (1,171 irreducible k-points) on 4 vCPUs (AMD EPYC).", "Together these used 6.1 vCPU-minutes."]}}